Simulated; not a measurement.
{"formula": "SrCr3(P2O7)2", "space_group": "P2_1/c", "property": "magnetic ground state among collinear orders", "method": {"name": "r²SCAN+U (U = 1 eV on Cr)", "program": "dft", "known_error": "On oxides and halides with a U in our tests, it told rightly whether a magnet has a net moment or is an antiferromagnet in 158 of 184, missed measured ordered moments by 0.3 μB on average, and gave an order to 10 of 11 that really have none. Its competing phases and elements may have used any of our builds. Put on one zero, their energies agreed within 0.13 meV per atom in nine of ten, but about one magnetic run in fifty ended in another state."}, "notes": ["The moments are spins alone, and a site's is that within a sphere whose radius is about 0.4 of its atom's shortest bond.", "A label such as Cr1 counts that element's sites, in the structure's order.", "In our tests on oxides, the gap in r²SCAN with a U missed measured ones by 0.5 eV on average, and was about as often too wide as too narrow."], "caution": "Some of these results are doubtful; see the notes after them.", "values": {"magnetic_order": "antiferromagnetic", "kind_of_order_is_decided_in_this_method": true, "net_moment_μB_per_formula_unit": 0.0, "site_moments_μB": {"Cr1": [3.17, -3.17], "Cr2": [3.14, -3.14]}, "list_of_orders": [{"order": "the ground state's order (spins opposed in all of the Cr1–Cr2 pairs at 3.37 Å, all of the Cr2–Cr2 pairs at 3.38 Å and none at 5.13 Å)", "energy_meV_per_magnetic_atom": -8.5}, {"order": "spins opposed in all of the Cr1–Cr2 pairs at 3.37 Å, none of the Cr2–Cr2 pairs at 3.38 Å and none at 5.13 Å", "energy_meV_per_magnetic_atom": -6.3}, {"order": "spins opposed in all of the Cr1–Cr2 pairs at 3.37 Å, none of the Cr2–Cr2 pairs at 3.38 Å and all at 5.13 Å", "energy_meV_per_magnetic_atom": -6.0}, {"order": "parallel spins", "energy_meV_per_magnetic_atom": 0}]}, "structure": {"cell": {"a": 7.429, "b": 8.142, "c": 9.683, "beta": 111.21}, "sites": [["Sr", "2a", 0, 0, 0], ["Cr", "2b", 0.5, 0, 0], ["Cr", "4e", 0.3067, 0.1213, 0.4766], ["P", "4e", 0.1097, 0.0286, 0.7035], ["P", "4e", 0.4, 0.7219, 0.1944], ["O", "4e", 0.0931, 0.491, 0.8013], ["O", "4e", 0.1214, 0.1492, 0.588], ["O", "4e", 0.1918, 0.6458, 0.1757], ["O", "4e", 0.231, 0.0822, 0.8622], ["O", "4e", 0.3451, 0.6175, 0.6086], ["O", "4e", 0.4949, 0.6014, 0.1225], ["O", "4e", 0.5037, 0.7391, 0.3598]], "relaxed_in": "r²SCAN+U (U = 1 eV on Cr)", "starting_structure": "a guess, made by putting other elements into a known structure and scaling its cell"}, "ground_state": {"method": "r²SCAN+U", "program": "dft", "energy_above_hull_meV_per_atom": 42}, "notes_on_the_results": {"notes": ["By their coarse meshes of k-points, the list's energies can be several meV off.", "Spins are opposed in all of the Cr1–Cr2 pairs at 3.37 Å and in all of the Cr2–Cr2 pairs at 3.38 Å.", "This is the lowest state found from 19 collinear starts. The list's distances and energies, per Cr, are from rougher runs with fewer k-points, on the structure relaxed from parallel spins. With the full k-points, and relaxed only where that promised a gain, this state lies 8.5 meV per Cr below parallel spins. Relaxing this order promised next to no gain, so its structure is the one to which the parallel start relaxed. The list leaves out further states, from −5.7 up.", "The electrons with a U may settle in several states, and this is the lowest that a search found in this cell."]}}